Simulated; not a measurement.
{"step": "SiH(CH3)2* → Si(CH3)2* + H*", "face": "Ru(0001)", "about": "Part of a network of reactions for the thermal atomic layer deposition of Ru on itself. The slab was cut from the crystal at rev-vdW-DF2's lattice (a = 2.711, c = 4.276 Å), and is 6.4 Å thick, with its lowest 50% of atoms held. In rev-vdW-DF2's tests of this slab with Cl, CO and an adatom, a finer k-mesh than the energies' moved an energy of adsorption by up to 0.01 eV (0.5%), a wider cell (where the site was the same) by 0.01 eV (0.6%), and more held layers by 0.07 eV (3.3%), where the percentages are of those energies' mean size.", "method": "Plane-wave PAW DFT in our DFT code. rev-vdW-DF2 made the structures and vibrations, from starts that learned potentials proposed, and r²SCAN+rVV10, optB88-vdW and RPBE are single points on those structures. optB88-vdW is close kin to rev-vdW-DF2, so their agreement shows little, and RPBE has no dispersion, so it binds large fragments too weakly. A star marks what is adsorbed. Each fragment is alone in its cell on a clean face, where a film that grows is crowded and rough. Energies are electronic, with no zero-point energy unless they say so. The slab is Ru64, with its lowest 32 atoms held, in a cell of 1.02 nm² by 22.5 Å, with a dipole correction. Its k-mesh is 2×2 shifted for structures and 3×3 shifted for energies, which are extrapolated from a Gaussian smearing of 0.2 eV. Each energy had a search for lower electronic states. rev-vdW-DF2's also tested for a magnet, and the other methods have spin only where it found one. Wavenumbers are with the slab held still, so by the reduced mass the stretch of a bond to one of its atoms is too low, by up to about half where that atom is much the lighter. Reactants and products are each at their lowest found, and apart, from runs that aren't among those timed here. Atoms count as bonded within 1.22 times the sum of their covalent radii plus 0.1 Å, and hollows of different stacking aren't told apart.", "search": "The learned potential PET-MAD began 18 scans and 40 guesses with the bonds half made, and refined the lowest, which it also tried at 24 other places. Another learned potential climbed from 32 copies of the lowest tops. DFT tried 2 of the lowest paths, and a lower one may exist. Moves between sites and conformers are taken to be faster than the step. One calculator jumped between all these structures, which is the likely cause of any warning on its trajectory's energy.", "known_errors": ["Against 15 barriers of small molecules on Ru, Rh, Ir and NiAl, derived from measurements (three are those of functionals that match molecular beams, one of them RPBE), the mean absolute error was 0.41 eV (46% of the mean size) in rev-vdW-DF2, 0.50 (55%) in r²SCAN+rVV10, 0.35 (39%) in optB88-vdW and 0.16 (18%) in RPBE. On average rev-vdW-DF2 put the 7 from the gas 0.56 eV (77%) too low, the 5 splittings on the surface 0.29 eV (31%) too low and the 3 recombinations 0.28 eV (22%) too high. In rev-vdW-DF2, 29 differences between them of over 0.2 eV (0.87 on average) were 58% off, and 86% had the right sign. So rev-vdW-DF2 missed our pass mark (0.2 eV and 25%, with differences under 50% off and 85% right in sign). RPBE met it. Trends between faces are barely tested. No measured case had a halogen, a precursor or a large ligand, or was on Mo or a silicide.", "A random 162 steps were searched again on PET-MAD alone, about three times as hard and from another seed. In rev-vdW-DF2 its top was over 0.1 eV lower (about 14% of a typical barrier) in 24, and that much higher in 11. Only 10 of the lower ones were converged saddles that lead to the products, and those were at most 0.5 eV lower.", "As a test of the program alone, VASP made r²SCAN+rVV10 single points on the same structures for 1099 steps of smaller fragments without spin. Its barriers differed from our DFT code's by a mean 0.004 eV (0.6% of their mean size), and by at most 0.03."], "outcome": "The top is a saddle that was converged on DFT's forces, with a negative curvature along its mode. DFT relaxations from its two sides gave the structures before and after it. Those could stop at 0.05 eV/Å, so either may be a shelf and no true minimum.", "top_above_the_reactants_eV": {"rev-vdW-DF2": 0.05, "r²SCAN+rVV10": 0.05, "optB88-vdW": 0.06, "RPBE": 0.06, "range": "0.01 eV, of values near zero (0.01 eV without RPBE)"}, "reaction_energy_eV": {"rev-vdW-DF2": -0.06, "r²SCAN+rVV10": -0.04, "optB88-vdW": -0.03, "RPBE": -0.03, "range": "0.03 eV, of values near zero (0.03 eV without RPBE)", "signs": "too near zero to tell"}, "rates": {"about": "By transition-state theory, at kT/h over the highest in free energy of the top and the two sides, with no tunnelling, diffusion or count of equivalent paths. Where two fragments meet, a constant is per site, and is to be multiplied by both coverages. The adsorbate's atoms vibrate harmonically on a rigid slab, with imaginary modes and those under 50 cm⁻¹ raised to that, which understates the entropy of what is loosely bound.", "°C": [200, 300, 400], "forward": "In every method its free energy only falls, so it's at the theory's ceiling of kT/h, about 1e13 per s.", "backward": {"rev-vdW-DF2_zero_point_change_to_the_top_eV": -0.03, "rev-vdW-DF2_prefactor_over_the_top_at_300_°C_per_s": "1.3e+13", "log10_rate_constant_per_s": {"rev-vdW-DF2": [12.0, 12.3, 12.4], "r²SCAN+rVV10": [12.2, 12.4, 12.5], "optB88-vdW": [12.3, 12.5, 12.6], "RPBE": [12.3, 12.5, 12.6], "range": [0.3, 0.2, 0.2], "range_without_RPBE": [0.3, 0.2, 0.2]}}}, "in_rev-vdW-DF2": {"apart": {"SiH(CH3)2*": "Si to 3 Ru; H to 1 Ru", "Si(CH3)2*": "Si to 3 Ru", "H*": "H to 3 Ru"}, "along_the_path": {"before": {"eV_against_the_top_on_the_structures_mesh": -0.05, "parting_Si5–H6_Å": 1.8, "bonded": "Si to 3 Ru; H to 1 Ru"}, "top": {"eV_against_the_top_on_the_structures_mesh": 0.0, "parting_Si5–H6_Å": 2.33, "bonded": "Si to 3 Ru; H to 1 Ru"}, "after": {"eV_against_the_top_on_the_structures_mesh": -0.12, "parting_Si5–H6_Å": 3.08, "bonded": "Si to 3 Ru; H to 3 Ru"}}, "at_the_top": {"bonds_to_the_slab_Å": {"Si5–Ru(s)": [2.39, 2.39, 2.71], "H6–Ru(s)": [1.66]}, "own_bonds_Å": {"C1–Si5": 1.92, "Si5–C7": 1.89}, "bader_charge_e": 0.28, "bader_charges_e": {"C1": -0.72, "Si5": 1.75, "C7": -0.7}, "work_function_eV": {"clean": 5.3, "with_it": 4.64}, "d_band_centre_of_the_bonded_atoms_when_clean_eV": -1.46, "largest_move_of_a_slab_atom_Å": 0.11, "wavenumbers_cm-1": "355i 68 95 123 141 165 209 220 222 287 309 595 652 684 699 727 819 1217 1264 1295 1385 1396 1398 1775 2593 2926 2935 3004 3008 3025", "structure_Å": "C1 0.00 0.00 2.64; H2 -0.32 -0.83 3.29; H3 0.80 -0.47 1.99; H4 0.54 0.76 3.22; Si5 -1.59 0.81 1.94; H6 -0.93 3.01 1.54; C7 -2.55 1.30 3.48; H8 -1.92 1.92 4.15; H9 -2.86 0.40 4.03; H10 -3.46 1.87 3.22; Ru(s) -2.65 -0.17 0.03; Ru(s) 0.12 -0.15 0.06; Ru(s) -1.25 2.29 0.08"}}, "run_times": ["a search for a fragment's poses with the learned potential PET-MAD (74 atoms): 620 s on 16 vCPUs (Intel Xeon).", "a search for a step's saddles with the learned potential PET-MAD (74 atoms): 630 s on 16 vCPUs (AMD EPYC).", "rev-vdW-DF2 search for a saddle and its ends in our DFT code, with the learned potential PET-MAD choosing the steps, 2 runs (74 atoms): 385 to 517 s each on 16 vCPUs (AMD EPYC, Intel Xeon).", "rev-vdW-DF2 relaxation of a slab in our DFT code (64 atoms): 29 s on 16 vCPUs (AMD EPYC).", "rev-vdW-DF2 single point on a slab in our DFT code, with a search for lower electronic states, 3 runs (64 to 74 atoms): 16 to 682 s each on 16 vCPUs (AMD EPYC, Intel Xeon).", "r²SCAN+rVV10 single point on a slab in our DFT code, with a search for lower electronic states, 2 runs (64 to 74 atoms): 130 to 304 s each on 16 vCPUs (AMD EPYC, Intel Xeon).", "optB88-vdW single point on a slab in our DFT code, with a search for lower electronic states, 2 runs (64 to 74 atoms): 32 to 76 s each on 16 vCPUs (AMD EPYC, Intel Xeon).", "RPBE single point on a slab in our DFT code, with a search for lower electronic states, 2 runs (64 to 74 atoms): 24 to 35 s each on 16 vCPUs (AMD EPYC).", "searches for saddles and their ends with a learned potential, and not DFT (74 atoms): 14 s on one shared H100.", "rev-vdW-DF2 force constants of an adsorbate by finite differences in our DFT code, 2 runs (74 atoms): 569 to 766 s each on 16 vCPUs (Intel Xeon)."]}